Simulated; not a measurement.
{"conductor": "Ru (hcp)", "boundary": "(31-41) twin boundary", "disorientation_deg": 33, "series": ["The resistance of grain boundaries in Ru (hcp): twins by 180° about the boundary's normal", "The resistance of the (31-41) twin boundary in hcp conductors"], "method": "Landauer transmission at zero bias between two semi-infinite perfect crystals, from plane-wave PAW DFT in our DFT code, in r²SCAN, PBEsol and LAK (the meta-GGA of Lebeda, Aschebrock and Kümmel), all on one structure. The junction's potential comes from a slab of 152 atoms, with about 15 Å or more of each crystal, k-points that span 38 Å or more, a Gaussian smearing of 0.1 eV and no search for lower electronic states. The program then solved that slab again with Fermi–Dirac occupations at 300 K, on k-points that it chose for an error of 1% in the resistance (160 inequivalent ones in r²SCAN, where the table of runs counts the first run's). Each crystal's potential comes from a bulk run of its own. The plane waves fade out smoothly around 450 eV in r²SCAN, 360 eV in PBEsol and 570 eV in LAK. The conductance per area, G, is averaged over the electrons' energies at 300 K, with the atoms at rest, and is summed over 398 inequivalent k-points in r²SCAN, which the program refined. With G₁ and G₂ the perfect crystals' ballistic conductances, the specific resistance is 1/G − (1/G₁ + 1/G₂)/2, a formula that takes the arriving electrons' directions to be randomised. 1 fΩ m² is 10⁻¹⁵ Ω m².", "structure_found_by": "The clean boundary is flat, ordered and at 0 K. 695 trials on interatomic potentials, ranked by the learned potential PET-MAD, proposed its forms. r²SCAN relaxed the best in a periodic bicrystal, whose boundaries are about 12 Å apart, and this is the lowest that ended soundly, or the simplest that ties with it. It was then set between two perfect crystals at r²SCAN's lattice, which were held at the offset of that bicrystal's grains, and r²SCAN relaxed the 20 Å between them again, in a slab with about 7 Å or more of each.", "tests": "On 15 ordered grain boundaries in 11 conductors, 25 Å of each crystal in the slab changed the resistance by at most 0.5%. Relaxing a region about 10 Å thicker around each of those boundaries changed its resistance by at most 2%. As a second code, SIESTA with TBtrans repeated 200 of our smaller ordered boundaries in PBEsol, on the same structures and by the same formula. Of those, 95 had a guest, and 183 were drawn at random. It gave no result on 2 more. Our DFT code's whole resistance differed from SIESTA's by a median 1.3%, and by at most 20%.", "lab_check": "This method missed its lab check. As a share of what measured polycrystals show for each boundary crossed, which is itself uncertain by up to twofold, the median resistance of clean coincidence boundaries was about 90% in Al, 20% in Cu and 20% in Ni. Against less certain measurements it was about 50% in Au and 80% in Mo. Aluminium's coherent twin resisted 9 times as much as in its one measurement, in each of two programs. Earlier studies by this method missed too, as real boundaries in bulk metals resisted more than the calculated ones.", "results": {"r²SCAN": {"specific_resistance_fOhm_m2": 0.818, "conductance_per_fOhm_m2": 0.6704, "perfect_crystal's_ballistic_conductance_per_fOhm_m2": 1.48, "percent_of_channels_reflected": 54.8, "program's_estimate_of_the_k_sum's_error_in_the_conductance_percent": 0.8}, "PBEsol": {"specific_resistance_fOhm_m2": 0.817, "conductance_per_fOhm_m2": 0.6691, "perfect_crystal's_ballistic_conductance_per_fOhm_m2": 1.48, "percent_of_channels_reflected": 54.7, "program's_estimate_of_the_k_sum's_error_in_the_conductance_percent": 0.8}, "LAK": {"specific_resistance_fOhm_m2": 0.828, "conductance_per_fOhm_m2": 0.6662, "perfect_crystal's_ballistic_conductance_per_fOhm_m2": 1.49, "percent_of_channels_reflected": 55.2, "program's_estimate_of_the_k_sum's_error_in_the_conductance_percent": 0.8}}, "range_across_methods_as_percent_of_their_mean": 1.3, "resistivity_that_one_such_boundary_across_a_line_every_10_nm_would_add_uOhm_cm": {"r²SCAN": 8.18, "PBEsol": 8.17, "LAK": 8.28}, "copper_calculated_likewise": {"boundary": "Σ5 (210)[001] symmetric tilt boundary", "specific_resistance_fOhm_m2": {"r²SCAN": 0.142, "PBEsol": 0.14, "LAK": 0.146}, "this_boundary's_over_that": {"r²SCAN": 5.8, "PBEsol": 5.8, "LAK": 5.7}}, "the_boundary": {"about": "In r²SCAN, for the clean boundary in the periodic bicrystal. A bond joins atoms within 3.24 Å. An atom is disturbed if its neighbours lie, as a root mean square, over a tenth of the shortest bond from their places in either grain.", "lattice_constants_A": [2.704, 2.704, 4.262], "energy_J_m2": 2.029, "excess_volume_A3_per_A2": 0.3, "repeat's_area_A2": 42.0, "the_boundary's_plane_is": "no mirror or glide plane", "disturbed_atoms_per_nm2": 33.3, "net_bonds_missing_per_nm2": 16.7, "shortest_distances_A": {"bicrystal": {"Ru–Ru": 2.41}, "bulk": {"Ru–Ru": 2.64}}}, "its_electrons": {"method": "r²SCAN", "percent_reflected_at_0.15_eV_below_the_Fermi_level_at_it_and_0.15_eV_above": [54, 55, 55], "least_and_most_Bader_charge_e": {"between_the_crystals": {"Ru": [-0.03, 0.03]}, "in_the_lower_crystal": {"Ru": 0.0}}}, "structure": {"repeat_in_the_plane_A": [[5.0477, 0.0, 0.0], [0.0224, 8.3278, 0.0]], "lower_crystal": {"fills_the_heights_below_A": 2.733, "vectors_A": [[5.0477, 0.0, 0.0], [0.0224, 8.3278, 0.0], [1.4486, 2.1912, 0.6421]], "atoms_A": [["Ru", 1.396, 6.475, 6.211], ["Ru", -1.128, 6.255, 6.96]]}, "atoms_between_A": [["Ru", 4.273, 3.849, 3.003], ["Ru", 0.298, 1.437, 3.106], ["Ru", 0.674, 6.041, 3.643], ["Ru", 1.748, 3.63, 3.749], ["Ru", 2.124, 8.235, 4.289], ["Ru", 3.197, 5.822, 4.392], ["Ru", 3.545, 2.092, 4.921], ["Ru", 4.649, 8.013, 5.035], ["Ru", 4.998, 4.29, 5.562], ["Ru", 1.023, 1.877, 5.68], ["Ru", 1.398, 6.48, 6.213], ["Ru", 2.474, 4.059, 6.313], ["Ru", 2.822, 0.349, 6.84], ["Ru", 3.923, 6.27, 6.973], ["Ru", 4.283, 2.523, 7.51], ["Ru", 0.298, 0.117, 7.597], ["Ru", 0.671, 4.728, 8.119], ["Ru", 1.756, 2.31, 8.264], ["Ru", 2.108, 6.91, 8.796], ["Ru", 3.189, 4.515, 8.825], ["Ru", 3.541, 0.76, 9.434], ["Ru", 4.622, 6.687, 9.579], ["Ru", 4.967, 2.947, 10.021], ["Ru", 1.009, 0.508, 10.184], ["Ru", 1.421, 5.213, 10.602], ["Ru", 2.449, 2.831, 10.862], ["Ru", 3.966, 4.837, 11.416], ["Ru", 2.888, 7.315, 11.505], ["Ru", 4.301, 1.235, 11.865], ["Ru", 0.365, 7.195, 12.368], ["Ru", 1.803, 1.068, 12.556], ["Ru", 1.647, 4.819, 12.986], ["Ru", 0.087, 2.836, 13.554], ["Ru", 4.13, 5.251, 13.785], ["Ru", 3.678, 0.424, 14.2], ["Ru", 2.6, 2.887, 14.332], ["Ru", 2.212, 6.672, 14.804], ["Ru", 1.161, 0.753, 14.99], ["Ru", 0.799, 4.501, 15.54], ["Ru", 4.741, 6.896, 15.635], ["Ru", 4.403, 2.286, 16.109], ["Ru", 3.317, 4.705, 16.251], ["Ru", 2.954, 0.104, 16.806], ["Ru", 1.889, 2.495, 16.859], ["Ru", 1.534, 6.249, 17.406], ["Ru", 0.427, 0.331, 17.55], ["Ru", 0.081, 4.035, 18.063], ["Ru", 4.059, 6.459, 18.161], ["Ru", 3.672, 1.859, 18.708], ["Ru", 2.602, 4.273, 18.826], ["Ru", 2.255, 7.99, 19.355], ["Ru", 1.148, 2.074, 19.464], ["Ru", 0.802, 5.804, 19.991], ["Ru", 4.779, 8.216, 20.103], ["Ru", 4.401, 3.612, 20.633], ["Ru", 3.325, 6.018, 20.746], ["Ru", 2.953, 1.421, 21.277], ["Ru", 1.881, 3.833, 21.378], ["Ru", 1.524, 7.552, 21.921], ["Ru", 0.43, 1.638, 22.024]], "upper_crystal": {"fills_the_heights_above_A": 22.294, "vectors_A": [[-5.0477, 0.0, 0.0], [-0.0224, -8.3278, 0.0], [-1.4486, -2.1912, 0.6421]], "atoms_A": [["Ru", 3.675, 1.853, 18.709], ["Ru", 6.198, 2.073, 19.458]]}}, "run_times": ["r²SCAN relaxation between two leads, in our DFT code (104 atoms): 18 s on one H200.", "r²SCAN transmission in our DFT code (152 atoms): 482 s on one H200.", "PBEsol transmission in our DFT code (152 atoms): 383 s on one H200.", "LAK transmission in our DFT code (152 atoms): 857 s on one H200."]}